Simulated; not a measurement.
{"formula": "Ag2SbBr5", "space_group": "Cm", "property": "refractive index and optical absorption", "method": {"name": "r²SCAN+rVV10 by independent particles, moved to HSE06's gap, without excitons, local fields, phonons or spin–orbit coupling", "program": "dft", "known_error": "In our tests on 54 crystals with direct gaps over 1.2 eV, it missed the refractive index measured below the gap by 3% on average, while Abbe numbers were about a quarter too high, and absorption near the edge was often only half the measured."}, "notes": ["Local fields would lower the index and the absorption most for light polarised perpendicular to its layers. In our tests on four layered semiconductors, that index less the one within the layers was 0.2 to 0.6 too high, so a large birefringence may be half the real one, and a small one many times too small or of the wrong sign. If p, d or f levels of Sb form a band edge, spin–orbit coupling mixes them, which can brighten a weak or forbidden transition, though not one that parity forbids, and can shrink the spread between polarisations.", "The onsets share the error of HSE06's gap. In our tests on 80 compounds of Cu or Ag, HSE06 missed the measured gap by 0.35 eV on average, and was usually too narrow.", "Coordinates of k are in the reciprocal axes of the conventional cell.", "The remaining notes are on the crystal's structure and ground state.", "r²SCAN+rVV10 puts Cu's and Ag's filled d levels too high, so such a compound's gap is typically 1 to 2 eV too narrow, and can close."], "values": {"refractive_index_at_long_wavelengths": 2.1, "electronic_permittivity": 4.41, "refractive_index_at_589_nm": 2.2, "refractive_index_at_589_nm_by_polarisation": {"at 11° from a": 2.12, "along b": 2.2, "at 40° from c": 2.27}, "birefringence_at_long_wavelengths": 0.123, "birefringence_at_589_nm": 0.153, "abbe_number": 14, "onset_of_direct_absorption_at_1_per_μm_eV": 3.23, "onset_above_band_gap_eV": 0.37, "onset_of_direct_absorption_at_10_per_μm_eV": 3.91, "direct_absorption_at_589_nm_per_μm": 0, "efficiency_of_an_ideal_solar_cell_0.5_μm_thick_by_direct_absorption_percent": 2.5}, "structure": {"cell": {"a": 12.582, "b": 7.381, "c": 6.17, "beta": 119.03}, "sites": [["Ag", "4b", 0, 0.2217, 0], ["Sb", "2a", 0.3501, 0, 0.3212], ["Br", "2a", 0.1591, 0, 0.8747], ["Br", "2a", 0.5639, 0, 0.8347], ["Br", "2a", 0.918, 0, 0.1966], ["Br", "4b", 0.2654, 0.2506, 0.4783]], "relaxed_in": "r²SCAN+rVV10", "starting_structure": "a calculated one from the Alexandria database"}, "ground_state": {"method": "r²SCAN+rVV10", "program": "dft", "energy_above_hull_meV_per_atom": 89, "magnetic_order": "none"}, "notes_on_the_results": {"notes": ["Every transition is moved up by 0.82 eV, which makes the least direct gap 3.08 eV, as in HSE06. The band gap in HSE06 is 2.86 eV, and without phonons nothing is absorbed between the two.", "The transition across r²SCAN+rVV10's least direct gap, at the zone-boundary point k = (1, 0, 0), is weak: its Kane energy 2|p|²/m is 0.20 eV, as a mean over polarisations. The first transition at that point whose mean Kane energy is 1 eV or more lies 2.79 eV higher.", "Some polarisation reaches 1 per μm at 3.14 eV, and at 3.29 eV all of them do, a spread of 0.15 eV. The first polarisation lies at 10° from c and the last along b, 90° apart.", "Up to 10 eV, the mean ε₂, smoothed by 0.1 eV, has peaks of 6.1 at 4.9 eV and 5.4 at 7.7 eV.", "Sunlight (AM1.5G) offers 2.6 mA/cm² above the band gap of 2.86 eV, of which a film 500 nm thick on a mirror, with no reflection at its front, absorbs 1.1 by direct transitions. With only the radiative loss of a perfect absorber with that gap, a film's efficiency would be 2.5%.", "Spin–orbit coupling, which is left out, narrows the band gap by 0.07 eV, but hardly changes the least direct one.", "The remaining notes are on the crystal's structure and ground state.", "The crystal's relaxation began in space group P1 with 8 atoms in the primitive cell, and ended within 0.03 Å of the higher symmetry of space group Cm."]}, "run_times": {"this_property": ["HSE06 single point with band energies (8 atoms, 45 k-points, bands at 10 k-points): 30 s on 16 vCPUs (Intel Xeon).", "r²SCAN+rVV10 single point with independent-particle optics (8 atoms, 72 k-points, 36-point k-mesh for the optics, 88 bands, k·p interpolation between the k-points): 50 s on 4 vCPUs (Intel Xeon).", "r²SCAN+rVV10 single point with independent-particle optics (8 atoms, 72 k-points, 1 k-point for the optics, 16 empty bands): 49 s on 4 vCPUs (Intel Xeon).", "Together these used 15 vCPU-minutes."]}}